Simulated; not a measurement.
{"formula": "TiCoSb", "space_group": "F-43m", "property": "sound speeds, the Debye temperature, and rough estimates of the thermal conductivity", "method": {"name": "Christoffel's equation for sound, starting from the crystal as relaxed in BLYP", "program": "dft", "run_in": "BLYP", "by_quantity": ["Debye temperature, longitudinal speed of sound, transverse speed of sound: BLYP, from the elastic constants"], "in_general": "The elastic constants, from strained cells in the ground state's own method, give the speeds and the Debye temperature. Cahill's model gives the conductivity of a glass, and Slack's formula a rough one for the crystal, with no scattering calculated and the anharmonicity guessed from Poisson's ratio. In our test on 51 measured crystals, with r²SCAN's elastic constants, Slack's was typically off by a factor of 2.6, either way. The ground state's own program gives the stresses. Our own scripts fit the elastic constants to them, and apply the published formulas."}, "values": {"longitudinal_sound_speed_of_a_polycrystal_in_km/s": 5.44, "shear_sound_speed_of_a_polycrystal_in_km/s": 3.02, "Debye_mean_of_the_sound_speeds_in_km/s": 3.36, "highest_sound_speed_in_any_direction_in_km/s": 5.62, "lowest_sound_speed_in_any_direction_in_km/s": 2.87, "acoustic_impedance_of_a_polycrystal_in_MRayl": 38.6, "Debye_temperature_from_the_elastic_constants_in_K": 383, "least_lattice_thermal_conductivity_at_300_K_by_Cahill's_model_in_W/(m_K)": 0.84, "lattice_thermal_conductivity_at_300_K_by_Slack's_formula_in_W/(m_K)": 20.9}, "structure": {"cell": {"a": 5.979}, "sites": [["Ti", "4a", 0, 0, 0], ["Co", "4c", 0.25, 0.25, 0.25], ["Sb", "4b", 0.5, 0.5, 0.5]], "relaxed_in": "BLYP", "starting_structure": "a calculated one from the Materials Project"}, "notes_on_the_results": {"notes": ["Sound, from the elastic constants by the DFT code's BLYP: in a polycrystal 5.44 km/s lengthwise and 3.02 in shear, from a bulk modulus of 124 GPa, a shear modulus of 64.7 GPa and a density of 7.10 g/cm³. Its acoustic impedance is 38.6 MRayl.", "The three waves' speeds in km/s are 5.62, 2.87 and 2.87 along a. Over all directions they range from 2.87 to 5.62.", "Debye temperature: 383 K, from a mean speed of 3.36 km/s, which is over the single crystal's directions and weights the slowest waves most.", "Cahill's model gives 0.84 W/(m K) at 300 K for the conductivity that its lattice would have as a glass, which is roughly the least that it could have.", "Slack's formula gives 21 W/(m K) at 300 K, for 3 atoms in the primitive cell and a Grüneisen parameter of 1.64, which is only guessed from Poisson's ratio, 0.28. No scattering of phonons was calculated."]}, "run_times": {"this_calculation": ["BLYP relaxation in a fixed cell for the elastic constants, 2 runs (3 atoms, 7×7×7 k-mesh, 3 steps): 7 s each on 4 vCPUs (AMD EPYC)."]}}